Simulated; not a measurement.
{"formula": "Sr2CrSnO6", "space_group": "C2/m", "property": "magnetic ground state among collinear orders", "method": {"name": "r²SCAN+U (U = 1 eV on Cr)", "program": "dft", "known_error": "On oxides and halides with a U in our tests, it told rightly whether a magnet has a net moment or is an antiferromagnet in 158 of 184, missed measured ordered moments by 0.3 μB on average, and gave an order to 10 of 11 that really have none. Its competing phases and elements may have used one too. Put on one zero, their energies agreed within 0.13 meV per atom in nine of ten, but about one magnetic run in fifty ended in another state."}, "notes": ["The moments are spins alone, and a site's is that within a sphere whose radius is about 0.4 of its atom's shortest bond.", "The values with spin–orbit coupling rest on a further run, with no atom moved and the spins started along c. All the others leave it out.", "With a U, an order of the d orbitals can distort a crystal far more than it really does."], "caution": "Some of these results are doubtful; see the notes after them.", "values": {"magnetic_order": "ferromagnetic", "kind_of_order_is_decided_in_this_method": true, "net_moment_μB_per_formula_unit": 2.0, "magnetisation_T": 0.19, "site_moments_μB": {"Cr": 1.69}, "with_spin_orbit": {"sizes_of_spin_moments_μB": {"Cr": 1.69}, "net_spin_moment_μB_per_formula_unit": 2.0}, "without_it_on_the_same_k_points": {"sizes_of_spin_moments_μB": {"Cr": 1.69}, "net_spin_moment_μB_per_formula_unit": 2.0}, "list_of_orders_from_another_structure_or_filling": [{"order": "parallel spins", "energy_meV_per_magnetic_atom": 0}, {"order": "spins opposed in half of the Cr–Cr pairs at 5.57 Å", "energy_meV_per_magnetic_atom": 2.5}, {"order": "spins opposed in 7/12 of the Cr–Cr pairs at 5.57 Å", "energy_meV_per_magnetic_atom": 3.4}, {"order": "spins opposed in 2/3 of the Cr–Cr pairs at 5.57 Å", "energy_meV_per_magnetic_atom": 4.0}]}, "structure": {"cell": {"a": 9.666, "b": 5.528, "c": 5.58, "beta": 124.83}, "sites": [["Sr", "4i", 0.2509, 0, 0.7535], ["Cr", "2a", 0, 0, 0], ["Sn", "2d", 0, 0.5, 0.5], ["O", "4i", 0.2466, 0, 0.298], ["O", "8j", 0.0268, 0.241, 0.7879]], "relaxed_in": "r²SCAN+U (U = 1 eV on Cr)", "starting_structure": "a calculated one from the Alexandria database"}, "ground_state": {"method": "r²SCAN+U", "program": "dft", "energy_above_hull_meV_per_atom": 51}, "notes_on_the_results": {"notes": ["By their coarse meshes of k-points, the list's energies can be several meV off.", "The runs in the list of orders had another structure, spin state or filling of the orbitals than the ground state, so their energies don't measure the coupling of its spins.", "The crystal's relaxation began in space group Fm-3m with 10 atoms in the primitive cell, and didn't keep that symmetry.", "This is the lowest state found from eight collinear starts. The list's distances and energies, per Cr, are from rougher runs with fewer k-points, on the structure to which parallel spins first relaxed. With the two compared states relaxed and with the full k-points, the best other state lies 1.1 meV per Cr higher. The list leaves out the state without moments, which lies at +1733.", "Parallel spins gain 92 meV per Cr by a distortion that changes the crystal's symmetry, to which an opposed order led, and the comparison allows for that.", "The electrons with a U may settle in several states, and this is the lowest that a search found in this cell. The orbitals with a U have less symmetry than the starting structure, and the atoms were free to follow. A run that starts from free atoms' orbitals, with high parallel spins, ends instead in a metal. That lies 11 meV per atom above the lowest state that a search of the orbitals finds, with both on a starting guess that a learned potential had relaxed and DFT hadn't.", "In our tests on oxides of tetravalent or pentavalent Cr, so narrow a gap in r²SCAN with a U was typically a quarter of HSE06's. So it may be several times too narrow, though the only one that we could set against measurement was too wide."]}}